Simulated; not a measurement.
{"formula": "K2RhO2F", "space_group": "P-3m1", "property": "refractive index and optical absorption", "method": {"name": "r²SCAN by independent particles, moved to HSE06's gap, without excitons, local fields, phonons or spin–orbit coupling", "program": "dft", "known_error": "In our tests on 54 crystals with direct gaps over 1.2 eV, it missed the refractive index measured below the gap by 3% on average, while Abbe numbers were about a quarter too high, and absorption near the edge was often only half the measured."}, "notes": ["If this gap lies between the filled and the empty d levels of Rh, excitations within that shell can absorb light far below it.", "The onsets share the error of HSE06's gap. In our tests on 13 compounds of Ru, Rh or Os without moments, to which it gave under 2.3 eV, HSE06's gap was always wider than the measured one, by 0.35 eV on average.", "Coordinates of k are in the reciprocal axes of the conventional cell.", "The remaining notes are on the crystal's structure and ground state.", "In our tests on compounds of Rh, Ir, Pd, Pt or Au with oxygen or a halogen, the gap in r²SCAN was typically 30 to 50% narrower than HSE06's, which may itself be too wide."], "structure": {"cell": {"a": 3.262, "c": 9.041}, "sites": [["K", "2d", "1/3", "2/3", 0.3096], ["Rh", "1a", 0, 0, 0], ["O", "2d", "1/3", "2/3", 0.8968], ["F", "1b", 0, 0, 0.5]], "relaxed_in": "r²SCAN", "starting_structure": "a calculated one from the Open Quantum Materials Database"}, "values": {"refractive_index_at_long_wavelengths": 2.02, "electronic_permittivity": 4.09, "refractive_index_at_589_nm": 2.1, "refractive_index_at_589_nm_by_polarisation": {"across c": 2.21, "along c": 1.87}, "birefringence_at_long_wavelengths": 0.28, "birefringence_at_589_nm": 0.346, "abbe_number": 16, "onset_of_direct_absorption_at_1_per_μm_eV": 3.69, "onset_above_band_gap_eV": 0.46, "onset_of_direct_absorption_at_10_per_μm_eV": 3.69, "direct_absorption_at_589_nm_per_μm": 0, "efficiency_of_an_ideal_solar_cell_0.5_μm_thick_by_direct_absorption_percent": 0.5}, "ground_state": {"method": "r²SCAN", "program": "dft", "energy_above_hull_meV_per_atom": 51, "magnetic_order": "none"}, "notes_on_the_results": {"notes": ["Every transition is moved up by 1.54 eV, which makes the least direct gap 3.69 eV, as in HSE06. The band gap in HSE06 is 3.23 eV, and without phonons nothing is absorbed between the two.", "The transition across r²SCAN's least direct gap, at a point near k = (0.24, 0.24, 0.47), is weak: its Kane energy 2|p|²/m is 0.08 eV, as a mean over polarisations (0.12 across c and 0.00 along c). The first transition at that point whose mean Kane energy is 1 eV or more lies 2.48 eV higher. But absorption is strong just above that gap, so the transition across the least direct gap doesn't describe the edge.", "The polarisations' onsets lie close together: their spread, from where one reaches 1 per μm to where all do, is 0.02 eV.", "Up to 11 eV, the mean ε₂, smoothed by 0.1 eV, has 8 peaks, of which the lowest in energy and the most prominent are 3.1 at 3.8 eV, 7.3 at 5.9 eV, 5.1 at 7.0 eV and 6.3 at 8.1 eV."]}, "run_times": {"this_property": ["HSE06 single point with band energies (6 atoms, 144 k-points, bands at 8 k-points): 13 s on 16 vCPUs (Intel Xeon).", "r²SCAN single point with independent-particle optics (6 atoms, 225 k-points, 51 bands, k·p interpolation between the k-points): 25 s on 4 vCPUs (Intel Xeon).", "r²SCAN single point with independent-particle optics (6 atoms, 225 k-points, 1 k-point for the optics, 15 empty bands): 10 s on 4 vCPUs (Intel Xeon).", "Together these used 5.8 vCPU-minutes."]}}